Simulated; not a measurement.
{"formula": "Ba4SbAs2", "space_group": "I-42d", "property": "Bader charges", "method": {"name": "r²SCAN+rVV10, with Bader's analysis of the density", "program": "our DFT code", "known_error": "In our tests on over 100 crystals, our DFT code's and VASP's mean charges of an element differed by 0.01 e in the median, and by about 0.3 e at most, in perchlorates, where our DFT code's match a calculation with all the electrons."}, "notes": ["A Bader charge is not an oxidation state: in a salt it's usually smaller, and in an alloy it also counts how the atoms share the space.", "Our own script averages the atoms' charges, and gives any maximum of the density on a bond between two like atoms of a non-metal or metalloid to those atoms.", "Electrons between the atoms, as in an electride, count as an atom's unless the density has a maximum there.", "The values leave out spin–orbit coupling."], "structure": {"cell": {"a": 10.119, "c": 10.055}, "sites": [["Ba", "16e", 0.0737, 0.1737, 0.3102], ["Sb", "4a", 0, 0, 0], ["As", "8d", 0.3737, 0.25, 0.125]], "relaxed_in": "r²SCAN+rVV10", "starting_structure": "a calculated one from the Alexandria database"}, "values": {"mean_charges_e": {"Ba": 1.26, "Sb": -1.62, "As": -1.71}, "mean_basin_volumes_Å3": {"Ba": 29.5, "Sb": 51.0, "As": 44.3}}, "ground_state": {"method": "r²SCAN+rVV10", "program": "our DFT code", "energy_above_hull_meV_per_atom": 53, "magnetic_order": "none"}, "run_times": {"this_property": ["Our DFT code, r²SCAN+rVV10 single point with Bader charges (14 atoms, 192 k-points): 26 s on 16 vCPUs (AMD EPYC)."]}}